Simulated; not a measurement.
{"formula": "TaNi6Zn", "space_group": "P-6m2", "property": "optical response and colour of a metal", "method": {"name": "r²SCAN", "program": "dft", "known_error": "In our tests on 21 metals, its reflectance near 633 nm missed the measured one by 4 percentage points in the median, but by 19 to 28 in copper, TiN and AuAl₂, and in an earlier test by 38 in VN."}, "notes": ["The spectrum is that of independent particles, without local fields or spin–orbit coupling. The free electrons' damping isn't calculated, but taken as 0.1 eV. The transitions between bands are smeared by 0.1 eV, and their lifetimes, which would smooth peaks and dips, are left out.", "A reflectance is a flat surface's at normal incidence, and the colour is that of its mirror reflection in daylight. They and ε are means over polarisations. The film is free-standing and has that mean ε, and the sunlight is AM1.5G. The sphere is far smaller than the wavelength, and a value for a range is a mean over photon energy.", "The lowest plasmon is taken as the first energy at which ε₁ rises through zero with an ε₂ under 2, or under 5 if that zero is sharp. The strongest peak of energy loss can lie far higher. Over 8 eV ε₁ often grazes zero, so the plasmon can be many eV wide, and another zero could have counted. Its energy hasn't been tested against measurement."], "values": {"unscreened_plasma_energy_of_free_electrons_eV": 2.63, "least_unscreened_plasma_energy_over_polarisations_eV": 2.33, "polarisation_of_plasmon_and_onset": "along c", "lowest_plasmon_eV": 15.69, "interband_onset_eV": null, "reflectance_percent": {"450 nm": 57, "550 nm": 59, "633 nm": 63, "650 nm": 63}, "permittivity_at_633_nm": {"ε1": -2.8, "ε2": 31}, "interband_ε2": {"0.5 eV": 74, "0.75 eV": 72, "1 eV": 62, "1.25 eV": 44, "1.5 eV": 35, "2 eV": 31, "3 eV": 19, "5 eV": 8.4}, "plasmonic_quality_−ε1/ε2_at_633_nm": 0.09, "colour_CIELAB": {"L*": 82, "a*": 2, "b*": 2, "C*": 3}, "sunlight_absorbed_by_an_opaque_piece_percent": 37, "daylight_through_a_10_nm_film_percent": 16, "width_of_hyperbolic_range_eV": 0.0, "absorption_of_a_small_sphere_in_water_um2_per_um3": {"400 to 700 nm": 12, "700 to 1350 nm": 3.4}, "mean_interband_ε2_from_800_to_2500_nm": 57}, "structure": {"cell": {"a": 5.1, "c": 4.09}, "sites": [["Ta", "1a", 0, 0, 0], ["Ni", "3j", 0.5017, 0.4983, 0], ["Ni", "3k", 0.8276, 0.1724, 0.5], ["Zn", "1d", "1/3", "2/3", 0.5]], "relaxed_in": "r²SCAN", "starting_structure": "a calculated one, made by putting other elements into a structure from the Materials Project or the Crystallography Open Database and relaxing it with the learned potential PET-OMat"}, "ground_state": {"method": "r²SCAN", "program": "dft", "energy_above_hull_meV_per_atom": 73, "magnetic_order": "none"}, "notes_on_the_results": {"notes": ["The free electrons' plasma energy is 2.63 eV (2.3 across c and 3.1 along c). The plasmon is given for light polarised along c, where the crystal conducts best. That polarisation's ε₁ first rises through zero at 0.34 eV, but with an ε₂ of 90 that is too damped to count as a plasmon. The lowest zero that is sharp, or has little loss, is the plasmon at 15.69 eV.", "Up to 8 eV, the mean ε₂ of the transitions between bands has a local peak of 80 at 0.6 eV. For light polarised along c, the ε₂ of the transitions between bands is already over 1 at 0.3 eV, the lowest energy that is looked at, so no onset is given. A clear window, in which it stays under 1 just above the plasmon, is looked for only where the plasmon lies under 5 eV.", "At 633 nm, by axis, ε is 1.5 + 35i across c and −11 + 24i along c. Depending on the polarisation, it reflects 62% across c and 67% along c, a contrast of 5 points.", "The absorption of a small sphere of it in water has no strong, clear peak between 0.5 and 5 eV, but rises to 63 μm² per μm³ by 5 eV. The sphere's plasmon needs ε₁ near −3.5 and a small ε₂.", "From 1.24 eV to 2.02 eV, ε₁ is negative for one polarisation and positive for another, and that is the widest of several such stretches. But to count as hyperbolic it has to be larger in size than ε₂ in both, and no such range is 0.05 eV wide. Within that stretch it comes nearest at 1.63 eV, where ε is 8.3 + 36i across c and −8.3 + 36i along c.", "The remaining notes are on the crystal's structure and ground state.", "The crystal lies 73 meV per atom above another structure of this formula, one built by analogy with a form of NbNi₆Zn, in space group P4/mmm."]}, "run_times": {"this_property": ["r²SCAN single point with independent-particle optics (8 atoms, 891 k-points, 133 bands, k·p interpolation between the k-points): 2.2 min on 4 vCPUs (AMD EPYC)."]}}